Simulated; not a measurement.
{"formula": "GeTe", "space_group": "Fm-3m", "property": "barrier to an ion's migration", "of": {"ion": "Te", "charge": -2, "mechanism": "interstitial", "path": "the easiest"}, "method": {"name": "a search for hops in the learned potential PET-MAD, which gave no path to be calculated in r²SCAN+rVV10", "program": "UPET 0.3.1 and ASE 3.30", "known_error": "For insulators' own interstitials we have compared only four barriers with measurements, and plain r²SCAN was 0.2 to 0.4 eV too low for F in three fluorites, and 0.06 for Ag in AgBr."}, "notes": ["Within one search, any second potential only recalculates the energies, with no atom moved, and its figures aren't given here.", "The values leave out spin–orbit coupling.", "The remaining notes are on the crystal's structure and ground state.", "A real form can lie above another if it is made at high pressure or temperature. DFT can also misrank two forms, as r²SCAN puts rutile above anatase, and hcp Co above bcc.", "With spin–orbit coupling a gap in r²SCAN+rVV10 is usually too narrow, so it needn't be nearer the real one than the gap without."], "caution": "The crystal's structure or ground state is in some doubt; see the notes after the results.", "structure": {"cell": {"a": 5.945}, "sites": [["Ge", "4a", 0, 0, 0], ["Te", "4b", 0.5, 0.5, 0.5]], "relaxed_in": "r²SCAN+rVV10", "starting_structure": "a calculated one from the Materials Project"}, "values": {"barrier_eV": null}, "ground_state": {"method": "r²SCAN+rVV10", "program": "dft", "energy_above_hull_meV_per_atom": 49, "magnetic_order": "none"}, "notes_on_the_results": {"notes": ["No barrier is given, since the perfect crystal is unstable in the learned potential PET-MAD: relaxed from small random shifts, its atoms end up to 0.1 Å from their sites, and its energy falls by 12 meV per atom, which is too far for the search to follow hops between those sites. That rests on structures that the potential relaxed and DFT didn't.", "The remaining notes are on the crystal's structure and ground state.", "The crystal lies 49 meV per atom above another structure of this formula, one from Alexandria in space group R-3m, whose strongest bonds, judged by their lengths, form layers.", "In r²SCAN+rVV10, a gap as narrow as this crystal's is often half the real one, or less."]}, "run_times": {"this_property": ["The learned potential PET-MAD, relaxations and nudged elastic bands for an interstitial's hops, unfinished (55 atoms): 28 s on 16 vCPUs (Intel Xeon)."]}}